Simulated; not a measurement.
{"formula": "ScCoPtSn", "space_group": "F-43m", "property": "optical response and colour of a metal", "method": {"name": "r²SCAN", "program": "dft", "known_error": "In our tests on 21 metals, its reflectance near 633 nm missed the measured one by 4 percentage points in the median, but by 19 to 28 in copper, TiN and AuAl₂, and in an earlier test by 38 in VN."}, "notes": ["The spectrum is that of independent particles, without local fields or spin–orbit coupling. The free electrons' damping isn't calculated, but taken as 0.1 eV. The transitions between bands are smeared by 0.1 eV, and their lifetimes, which would smooth peaks and dips, are left out.", "A reflectance is a flat surface's at normal incidence, and the colour is that of its mirror reflection in daylight. They and ε are means over polarisations. The film is free-standing and has that mean ε, and the sunlight is AM1.5G. The sphere is far smaller than the wavelength, and a value for a range is a mean over photon energy.", "These are the figures of the magnetic order that is given, and can change much with that order. The plasma energy and colour can be far off if the moments are false.", "The lowest plasmon is taken as the first energy at which ε₁ rises through zero with an ε₂ under 2, or under 5 if that zero is sharp. The strongest peak of energy loss can lie far higher. Over 8 eV ε₁ often grazes zero, so the plasmon can be many eV wide, and another zero could have counted. Its energy hasn't been tested against measurement.", "The remaining notes are on the crystal's structure and ground state.", "r²SCAN puts the magnetic metals Cr, Fe and Co too low in energy beside many of their compounds, so one that has been made can seem unstable, most of all where that element is among its competing phases.", "r²SCAN can give a metal moments that are too large, or that the real one lacks, and can choose the wrong order."], "structure": {"cell": {"a": 6.434}, "sites": [["Sc", "4a", 0, 0, 0], ["Co", "4c", 0.25, 0.25, 0.25], ["Pt", "4d", 0.75, 0.75, 0.75], ["Sn", "4b", 0.5, 0.5, 0.5]], "relaxed_in": "r²SCAN", "starting_structure": "a calculated one from the Open Quantum Materials Database"}, "values": {"unscreened_plasma_energy_of_free_electrons_eV": 3.1, "lowest_plasmon_eV": 13.82, "interband_onset_eV": null, "reflectance_percent": {"450 nm": 43, "550 nm": 58, "633 nm": 58, "650 nm": 57}, "permittivity_at_633_nm": {"ε1": 9.3, "ε2": 32}, "interband_ε2": {"0.5 eV": 2.5, "0.75 eV": 1.7, "1 eV": 10, "1.25 eV": 8.8, "1.5 eV": 18, "2 eV": 31, "3 eV": 14, "5 eV": 11}, "colour_CIELAB": {"L*": 80, "a*": -4, "b*": 12, "C*": 13}, "sunlight_absorbed_by_an_opaque_piece_percent": 50, "daylight_through_a_10_nm_film_percent": 18, "absorption_of_a_small_sphere_in_water_um2_per_um3": {"400 to 700 nm": 13, "700 to 1350 nm": 2.0}, "mean_interband_ε2_from_800_to_2500_nm": 7.7}, "ground_state": {"method": "r²SCAN", "program": "dft", "energy_above_hull_meV_per_atom": 127, "magnetic_order": "ferromagnetic"}, "notes_on_the_results": {"notes": ["The mean ε₁ first rises through zero at 0.60 eV, but with an ε₂ of 6.0 that is too damped to count as a plasmon. The lowest zero that is sharp, or has little loss, is the plasmon at 13.82 eV.", "Up to 8 eV, the mean ε₂ of the transitions between bands has local peaks of 32 at 1.8 eV and 15 at 3.9 eV. It is already over 1 at 0.3 eV, the lowest energy that is looked at, so no onset is given. A clear window, in which it stays under 1 just above the plasmon, is looked for only where the plasmon lies under 5 eV.", "Between 0.5 and 5 eV, a small sphere of it in water absorbs with its most prominent peak at 0.58 eV, where its cross-section for each volume is 9.0 μm² per μm³ and ε is −2.4 + 6.7i. By 5 eV that cross-section has risen further, to 48. The sphere's plasmon needs ε₁ near −3.5 and a small ε₂."]}, "run_times": {"this_property": ["r²SCAN single point with independent-particle optics (4 atoms, 3,456 k-points, 68 bands, k·p interpolation between the k-points, spin-polarised): 1.7 min on 4 vCPUs (Intel Xeon)."]}}